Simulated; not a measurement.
{"formula": "TlSrUBr6", "space_group": "P-31c", "property": "Bader charges", "method": {"name": "r²SCAN+U (U = 1 eV on uranium), with Bader's analysis of the density", "program": "our DFT code", "known_error": "In our tests on over 100 crystals, our DFT code's and VASP's mean charges of an element differed by 0.01 e in the median, and by about 0.3 e at most, in perchlorates, where our DFT code's match a calculation with all the electrons."}, "notes": ["A Bader charge is not an oxidation state: in a salt it's usually smaller, and in an alloy it also counts how the atoms share the space.", "Our own script averages the atoms' charges, and gives any maximum of the density on a bond between two like atoms of a non-metal or metalloid to those atoms.", "The values leave out spin–orbit coupling.", "The remaining notes are on the crystal's structure and ground state.", "The ground state's moments on uranium are the spins alone, without the orbital moments that spin–orbit coupling brings. The real moments on uranium, and their order, may be quite different, or they may vanish.", "In our tests on UO₂, CeO₂ and CeF₃, the gap in r²SCAN+U was about 1 to 3 eV too narrow (against the measured gaps in Chen and Kaltsoyannis, J. Phys. Chem. C 126, 11426, 2022; Lukens et al., Chemical Science, 2023; and Itoh et al., Journal of Luminescence, 2009).", "With spin–orbit coupling a gap in r²SCAN+U is usually too narrow, so it needn't be nearer the real one than the gap without.", "r²SCAN+U can choose the wrong magnetic order, or give one to a crystal that really has none."], "caution": "The crystal's structure or ground state is in some doubt; see the notes after the results.", "structure": {"cell": {"a": 7.793, "c": 13.813}, "sites": [["Tl", "2b", 0, 0, 0], ["Sr", "2c", "1/3", "2/3", 0.25], ["U", "2d", "2/3", "1/3", 0.25], ["Br", "12i", 0.012, 0.3693, 0.6298]], "relaxed_in": "r²SCAN+U (U = 1 eV on uranium)", "starting_structure": "a calculated one from the Alexandria database"}, "values": {"mean_charges_e": {"Tl": 0.75, "Sr": 1.6, "U": 2.03, "Br": -0.73}, "mean_basin_volumes_Å3": {"Tl": 35.1, "Sr": 19.9, "U": 23.0, "Br": 45.1}}, "ground_state": {"method": "r²SCAN+U", "program": "our DFT code", "energy_above_hull_meV_per_atom": 38, "magnetic_order": "ferromagnetic", "kind_of_order_is_decided_in_this_method": false}, "notes_on_the_results": {"notes": ["The basins leave out 4% of the cell, where the density is under 0.001 electrons per bohr³.", "The remaining notes are on the crystal's structure and ground state.", "The magnetic order is undecided, since the lowest states are too close to rank with confidence. The spins lie 7.8 Å or more apart and hardly couple, so they would be paramagnetic at all but the lowest temperatures.", "The gap depends on the order: in r²SCAN+U and on the same k-points, another state, with opposed spins and no net moment, has a gap that is 0.08 eV wider."]}, "run_times": {"this_property": ["Our DFT code, r²SCAN+U single point with Bader charges (18 atoms, 75 k-points, spin-polarised): 43 s on 16 vCPUs (Intel Xeon)."]}}